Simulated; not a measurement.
{"formula": "SnSbSe3", "space_group": "P2_1/m", "property": "lattice thermal conductivity", "of": {"temperature_K": 300}, "method": {"name": "the phonons' Boltzmann equation with three-phonon, four-phonon and isotope scattering but none by electrons, and wave-like tunnelling between branches, on forces from r²SCAN+rVV10", "program": "The DFT code, phono3py 4.13 and FourPhonon 1.3, with our own scripts for the force constants", "known_error": "Our test against measurement left out runs that failed such a check."}, "notes": ["The crystal is taken as perfectly ordered, and any mixing of its elements on one kind of site, as in a solid solution, would usually lower the conductivity, and greatly if their masses differ widely.", "An element's sites are numbered in the order in which the structure lists them.", "The supercells' electrons are smeared by 0.2 eV, which weakens any anomaly that comes from the Fermi surface.", "Wavevectors q are in the reciprocal axes of the conventional cell.", "The values leave out spin–orbit coupling."], "caution": "Some of these results are doubtful; see the notes after them.", "values": {"conductivity_W_per_m_K": null}, "structure": {"cell": {"a": 6.93, "b": 3.993, "c": 9.661, "beta": 90.39}, "sites": [["Sn", "2e", 0.0813, 0.25, 0.1878], ["Sb", "2e", 0.4135, 0.25, 0.8027], ["Se", "2e", 0.0792, 0.25, 0.6496], ["Se", "2e", 0.4161, 0.25, 0.3517], ["Se", "2e", 0.7504, 0.25, 0.9983]], "relaxed_in": "r²SCAN+rVV10", "starting_structure": "a calculated one from the Alexandria database"}, "ground_state": {"method": "r²SCAN+rVV10", "program": "dft", "energy_above_hull_meV_per_atom": 45, "magnetic_order": "none"}, "notes_on_the_results": {"notes": ["The conductivity isn't settled, since much of the heat would pass by tunnelling between modes, which this method overestimates in a crystal of weakly bound layers, chains or molecules.", "The solution itself came to 0.94 W/(m K), as a mean over directions. That and the figures below may be far off, and count as no values. The force constants were fitted to the forces in 142 randomly displaced supercells, without the long-range forces of Born charges, which need a gap.", "By direction, the solution came to 1.12 W/(m K) along a, 1.26 along b and 0.42 along c. The lowest isn't settled, since much of it is tunnelling between modes, which this method overestimates across weakly bound layers or chains.", "In r²SCAN+rVV10 the crystal has no gap, or one of under 0.1 eV. Heat that electrons carry, which is most of a good metal's, is left out, and so is their scattering of phonons. In our test, InAs, InSb and black phosphorus, whose calculated gaps are under 0.1 eV, came within 13% of their measured conductivities. Cu, TiC and θ-TaN came within 15% of the lattice's part in published calculations that have that scattering, but W was 4 times as high. Al was about 2 to 3.5 times as high as published even without it. TiN, HfN, TaC and NbC, which were checked for their high values, were 4 to 9 times as high as published lattice parts.", "The heat capacity is 1.51 MJ/(m³ K). In displacements as large as classical thermal motion's, the cubic forces are 22% of the harmonic ones. The strongest bonds set that figure, which says little of a loosely held atom. Over all the modes, most of which carry little heat, the phonons' widths are on average 5.9% of their frequencies. Four-phonon collisions make 6% of the scattering of those that carry the heat.", "Half of the heat is carried by phonons below 27 cm⁻¹, and nine tenths below 86, in a spectrum that reaches 208. Half is carried by free paths of over 14 nm, in modes that hold 0.84% of the heat capacity. Half is carried by phonons that are faster than 1.5 km/s, and half by those that live longer than 8.1 ps. These medians follow whichever modes still carry the heat, so more scattering can raise them.", "By frequency, in steps of 20 cm⁻¹ from zero, the shares of the heat are 36, 29, 15, 9, 4, 2 and 2%, with 3% above 140. By branch, counted from the lowest at each wavevector, the first 6 carry 21, 29, 23, 3, 2 and 2%, and the other 24 together 20%.", "These are the 8 modes with the largest shares of the heat on this mesh of 945 wavevectors, each with its number of equivalent wavevectors, its frequency, speed and lifetime, and their joint share: branch 3 at q = (1/9, 0, 0), ×2, 18 cm⁻¹, 3.3 km/s, 31 ps, 2.9%; branch 3 at q = (0, 1/15, 0), ×2, 18 cm⁻¹, 3.2 km/s, 25 ps, 2.3%; branch 1 at q = (0, 0, 1/7), ×2, 6 cm⁻¹, 1.4 km/s, 140 ps, 2.1%; branch 3 at q = (0, 1/15, 1/7), ×4, 21 cm⁻¹, 2.7 km/s, 19 ps, 2.0%; branch 3 at q = (0, 0, 1/7), ×2, 13 cm⁻¹, 2.6 km/s, 39 ps, 2.0%; branch 2 at q = (0, 1/15, 0), ×2, 10 cm⁻¹, 1.8 km/s, 56 ps, 1.7%; branch 2 at q = (0, 1/15, 1/7), ×4, 12 cm⁻¹, 1.7 km/s, 42 ps, 1.7%; branch 1 at q = (0, 1/15, 0), ×2, 8 cm⁻¹, 1.5 km/s, 78 ps, 1.6%. The modes nearest Γ also stand for the longer waves that the mesh misses, so their shares, and those of the lowest frequencies, depend on the mesh.", "It would be 6% higher without four-phonon scattering, the same with one isotope of each element, and 1% lower by relaxation times, which treat every collision as resisting the flow. Tunnelling between modes gives 22% of it, or 0.21 W/(m K), which is left out of the shares of the heat above. Our own correction for the longest sound waves, which phono3py's mesh samples poorly, gives 10% of the conductivity. In grains of 100 nm, whose walls scatter every phonon, it is 0.77 W/(m K), or 82% as much. That includes 0.21 W/(m K) of tunnelling, which was calculated again with the walls' scattering added to the modes' widths. Of the heat in those grains, tunnelling aside, half is carried below 36 cm⁻¹ and nine tenths below 97, and the lowest three branches carry 65%. Tunnelling isn't calculated again for the mean values without four-phonon scattering and with one isotope of each element, but is held at 0.21 W/(m K).", "By the fitted force constants, the lowest optical mode at Γ is 45 cm⁻¹, moving the atoms mostly along b, with 43% of its kinetic energy on Sn, 36% on Se (29% on Se1) and 22% on Sb; and the lowest mode of the waves that double the cell, at q = (0, 0, 1/2), is 15 cm⁻¹, moving the atoms mostly along a, with 49% of its kinetic energy on Se (17% on Se2 and 17% on Se3), 26% on Sb and 25% on Sn. Under 40 cm⁻¹ the fit can be off by tens of cm⁻¹, and can hide a weak instability. A mode can be low because its atoms are heavy, so these shares needn't show which atom is held most loosely.", "At 300 K its phonons are strongly damped. Heat then also shifts their frequencies, which is left out, and can change the value by a third or more.", "A separate calculation of its harmonic spectrum, by frozen waves, found no imaginary mode at its own wavevectors.", "The remaining notes are on the crystal's structure and ground state.", "Learned potentials relaxed some other structures of this formula and put them higher, and DFT didn't calculate them, so one may still be lower."]}, "run_times": {"this_property": ["Drawing of randomly displaced supercells: 2 s on 4 vCPUs (AMD EPYC).", "r²SCAN+rVV10 single point, 146 runs: from 11 s (30 atoms, 24 k-points) to 2.5 min (50 atoms, 40 k-points) on 16 vCPUs, summing to 1.8 h.", "phono3py and FourPhonon, phonon Boltzmann transport with three-phonon scattering and randomly sampled four-phonon processes, after a fit of force constants to given forces (10 atoms, 945 three-phonon q-points): 4.7 min on 16 vCPUs (Intel Xeon).", "Together these used 30 vCPU-hours."]}}